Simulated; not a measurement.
{"formula": "V2O5", "space_group": "C2/c", "property": "core-level shift in X-ray photoemission", "of": {"line": "V 2p", "reference": "vanadium, in space group 229"}, "method": {"name": "r²SCAN without spin–orbit coupling, with a core electron taken out of one atom in a supercell of 84 atoms, and the valence electrons relaxed (ΔSCF). Our own script subtracts the reference crystal's result", "program": "VASP 6.6.1, with our DFT code and pydefect 0.10.1 for a charged supercell's images", "known_error": "In our tests on 16 lines of oxides with a gap, 11 shifts were 0.4 to 1.5 eV above the measured ones, by 1.1 on average, and the others, which were Ti's and those of the narrow-gap Bi₂O₂Se, were up to 0.8 below them."}, "notes": ["The hole leaves the supercell charged. The screening part includes a correction of +0.28 eV for its periodic images, with the electrons' permittivity of 5.7 to 10.5 that our DFT code gives in r²SCAN.", "Counted from the valence band's top, as the known error's measurements of such crystals are too, a shift tells as much of that top as of the atom's charge. Counted from the Fermi level, as most spectra are, the line would lie higher by up to that top's real distance from the conduction band. The top is r²SCAN's, whose error differs between kinds of state, so a small shift between two crystals with unlike tops may be the functional's.", "A positive shift is a higher binding energy than the reference's. The initial-state part is from the level's depth in the ground state, and the screening part is positive where the hole is screened less well than in the reference. Satellites, vibrations and surfaces are left out.", "The level's depth is from the crystal's own cell, and the screening part from two runs of the supercell with the same settings, with the hole and without. There the hole's atom is a species of its own, and the others may have softer PAW files.", "The reference was calculated at its measured structure.", "The remaining notes are on the crystal's structure and ground state.", "A real form can lie above another if it is made at high pressure or temperature. DFT can also misrank two forms, as r²SCAN puts rutile above anatase, and hcp Co above bcc.", "The gap in r²SCAN is typically 20 to 30% too narrow, by our tests."], "caution": "The crystal's structure or ground state is in some doubt; see the notes after the results.", "values": {"binding_energy_from_the_valence_band_top_eV": 514.67, "binding_energy_shift_eV": 2.57, "initial_state_part_eV": 1.3, "screening_part_eV": 1.27, "counted_from": "the valence band's top", "reference_counted_from": "the Fermi level"}, "structure": {"cell": {"a": 11.847, "b": 4.647, "c": 5.344, "beta": 103.82}, "sites": [["V", "8f", 0.1413, 0.239, 0.2401], ["O", "4e", 0, 0.1146, 0.25], ["O", "8f", 0.1094, 0.4378, 0.9822], ["O", "8f", 0.2039, 0.0679, 0.6327]], "relaxed_in": "r²SCAN", "starting_structure": "a calculated one from the Materials Project"}, "ground_state": {"method": "r²SCAN", "program": "our DFT code", "energy_above_hull_meV_per_atom": 49, "magnetic_order": "none"}, "notes_on_the_results": {"notes": ["The remaining notes are on the crystal's structure and ground state.", "The crystal lies 49 meV per atom above another structure of this formula, one from our own calculations in space group P4/n.", "Another structure of this formula, a measured one (COD 2020756) in space group Pmmn, lies 37 meV per atom below the crystal."]}, "run_times": {"this_property": ["Our DFT code, r²SCAN DFPT permittivity and Born charges with their ground state (14 atoms, 128 k-points, further k-points of its own for the field's response): 11 s on 16 vCPUs (AMD EPYC).", "pydefect, image-charge correction: 1 s on 4 vCPUs (AMD EPYC).", "Its runs, timed or not, include those on its reference."]}}